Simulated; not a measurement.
{"film": "amorphous Ga–Zn oxide (Ga:Zn = 2:1)", "defect": "an oxygen vacancy", "method": "Plane-wave PAW DFT in VASP 6.6.1, with the potentials In_d, Ga_d_GW, Zn, O and H, at 450 eV, in a periodic amorphous cell of about 72 metal atoms, made self-consistent at the one k-point (¼, ¼, ¼). Each run begins with a rough one in PBEsol, which in a charged cell gives a BRMIX warning, as it starts from neutral atoms. Every run is a single point at a structure that r²SCAN relaxed in our DFT code, in a cell that a learned potential had quenched. A defect's structure is a minimum from a search about one site. It needn't be the lowest there, nor its charge the stable one. The cell has one defect for about 100 O, and a uniform background cancels any charge. Its O are matched to the perfect film's by the least movement, which also names any vacant site, and a distance from the defect is from the nearest of that site and its H. r²SCAN and LAK are meta-GGAs, and HSE06 is a screened hybrid. A shift is a core electron's binding energy, as XPS sees it, less its element's mean in the perfect cell. An initial-state shift has no hole, and is that of the depth of r²SCAN's 1s level, for the metals too. A shift with the hole comes from the cost in total energy of taking an electron from one atom's O 1s, In 3d, Ga 2p or Zn 2p shell and out of the cell, while the valence electrons relax, without spin, and the atoms and the other core electrons are held. That cost less the 1s level's depth is set against its mean over eight O, or two atoms of that metal, drawn at random from the perfect cell, and the difference is added to the initial-state shift. A defect's cell is aligned with the perfect one on the levels of the half of the atoms that lie furthest from the defect. The atoms described are any hydroxyl's O, the nearest metal to any H on metal and, where electrons are trapped, the nearby metal or pair of metals whose spheres gain most s electrons in r²SCAN. Beside an H, those must also match the metals that hold the electrons in our DFT code. If that leaves no O or no metal, the most changed one is added, which is that within 4 Å whose 1s level the defect moves most, up or down. In, Ga and Zn count as bonded to O within 2.65, 2.35 and 2.5 Å, and to H within 2.45, 2.2 and 2.25, and H to O within 1.3.", "film's_making": "The film is modelled by 8 cubic, periodic and stoichiometric cells of 168 atoms, with no surface and no hydrogen of their own. A learned potential cooled each from a melt, at 10 K/ps from 1,900 to 700 K, at no pressure. r²SCAN relaxed the cells to zero pressure, though a cube keeps a shear stress of about 1 GPa, and aged them: it put a vacancy (neutral, and +2) or a proton at each O, or a hydride beside each metal atom, relaxed, undid that and relaxed again, and kept any form that was over 0.04 eV lower with no O–O or metal–metal bond. A wider search can still find lower ones. A sputtered or ALD film isn't made so, and its structure may differ.", "known_errors": "An initial-state shift can have the wrong sign beside a defect: in our first 450 or so defects, r²SCAN's hole added 0.4 to 1.0 eV at a hydroxyl, and took 0.3 to 1.0 eV from a metal with trapped electrons, 0.2 ± 0.1 from a hydride's metal and 0.1 ± 0.2 from an O beside a vacancy. Beside a charged defect that was alone, with no free carriers, the shifts would be roughly 0.2 eV higher for each positive charge and lower for each negative one, which can be 100% of them, and that isn't added. The few drawn atoms leave the zero of the shifts with a hole unsure by about 0.04 eV, or 8% of a shift of 0.5 eV. In five defects' cells, a cutoff of 600 eV or four k-points moved r²SCAN's shifts by at most 0.01 eV, or 2% of their mean size. Between gases, such shifts were within about 5% of those of PySCF with all electrons, though each metal had only two or three gases. No larger cell was tried, and no second code has repeated a film.", "lab_check": "Against hydroxyls' measured O 1s shifts in eight crystalline hydroxides and oxyhydroxides, r²SCAN's were 14% (0.16 eV) off on average, mostly too small, which passes our bar of 25%. LAK's and HSE06's were 12% off. In amorphous InGaZnO₄, ZnGa₂O₄ and ZnAl₂O₄, seven separations of O 1s from a metal's line, less the same in that metal's own oxide, were 92% (0.23 eV) off in r²SCAN, which misses that bar, though the sources themselves scatter by 0.1 to 0.3 eV. The shifts of metal–metal bonds in GaSe and InSe had the right sign and were 33% too small, but are too few for a test. No shift at a vacancy or a hydride was checked.", "series": "XPS shifts: oxygen vacancies in amorphous Ga–Zn oxide (Ga:Zn = 2:1)", "cell": {"name": "cell 2, site 149", "atoms_with_no_defect": "Ga48 Zn24 O96", "side_Å": 12.77, "film's_density_g/cm³": 5.08}, "charge": "+2", "metals_about_the_vacant_site_in_the_perfect_film": "Ga3", "atoms_within_4_Å_of_the_defect_or_described_below,_by_their_numbers_in_this_cell,_xyz_in_Å": "the vacant site: 0.00 0.00 0.00; Ga 45: 1.84 -0.93 1.21; O 108: -2.28 -0.90 -0.18; O 102: 0.26 -1.44 2.00; Ga 15: -1.26 -1.93 1.01; O 95: 1.82 -1.75 -0.46; Ga 7: -1.07 2.33 0.63; O 90: -0.05 2.50 -0.92; O 140: -0.28 1.65 2.10; O 142: 2.37 0.78 1.31; Ga 25: 1.70 -0.94 -2.05; O 115: 0.02 -0.96 -2.77; Zn 62: -1.97 -0.91 -2.07; O 144: -0.86 -3.12 -0.39; O 85: -2.77 1.70 0.30; Ga 40: 1.63 2.34 -1.74; O 73: 2.45 0.71 -2.18; Zn 64: -0.79 -0.02 3.27; Ga 33: -3.33 0.08 1.02; O 113: -2.39 -0.95 2.37; Zn 49: 0.94 -3.46 -0.64", "about_this_form": ["The film doesn't go back once this defect is undone, so its changes include a lasting rearrangement."], "atoms": [{"line": "O 1s of atom 102", "is": "the most changed O within 4 Å", "neighbours_(and_how_many_O_each_metal_has)": "Ga at 1.84 Å (4 O), Ga at 1.87 Å (5 O), Zn at 2.08 Å (4 O), Zn at 2.17 Å (5 O)", "from_the_defect_Å": 2.47, "in_the_perfect_film": "Ga at 1.84 Å (4 O), Ga at 1.94 Å (5 O), Zn at 2.03 Å (5 O), Zn at 2.15 Å (5 O)", "moved_from_there_Å": 0.19, "initial-state_shift_in_r²SCAN_eV": 0.04, "of_which_the_change_from_the_perfect_film_eV": 0.46, "shift_with_the_hole_eV": {"r²SCAN": 0.01, "LAK": 0.0, "HSE06": 0.01}}, {"line": "Zn 2p of atom 64", "is": "the most changed metal within 4 Å", "neighbours": "O at 1.96, 2.00, 2.06, 2.11 and 2.17 Å; nearest metal Ga at 2.75 Å", "from_the_defect_Å": 3.37, "in_the_perfect_film": "O at 1.93, 2.00, 2.11, 2.13 and 2.15 Å; nearest metal Zn at 2.78 Å", "moved_from_there_Å": 0.62, "initial-state_shift_in_r²SCAN_eV": -0.5, "of_which_the_change_from_the_perfect_film_eV": -0.31, "shift_with_the_hole_eV": {"r²SCAN": -0.42, "LAK": -0.42, "HSE06": -0.46}}], "other_atoms_within_4_Å": {"columns": "the atom (and its neighbours), its distance from the defect in Å, its initial-state shift in r²SCAN, and the change in that from the perfect film, in eV", "rows": ["Ga 45 (4 O) 2.39 -0.36 -0.01", "O 108 (Ga2Zn) 2.46 -0.62 0.33", "Ga 15 (5 O) 2.52 -0.38 0.05", "O 95 (Ga2Zn) 2.56 0.25 0.29", "Ga 7 (4 O) 2.64 -0.07 0.25", "O 90 (Ga2Zn) 2.66 0.47 0.23", "O 140 (Ga2Zn) 2.68 -0.41 0.14", "O 142 (Ga2) 2.82 -0.48 -0.23", "Ga 25 (4 O) 2.83 0.04 0.05", "O 115 (Ga2Zn) 2.93 0.18 -0.13", "Zn 62 (4 O) 3.00 -0.26 -0.06", "O 144 (Ga2Zn) 3.26 -0.67 -0.27", "O 85 (Ga2Zn) 3.26 -0.46 0.01", "Ga 40 (4 O) 3.34 0.13 0.15", "O 73 (Ga2Zn) 3.36 0.31 0.10", "Ga 33 (4 O, was 5 O) 3.48 -0.17 0.00", "O 113 (Ga2Zn2) 3.50 0.02 -0.07", "Zn 49 (4 O) 3.64 0.34 -0.12"]}, "initial-state_shifts_in_r²SCAN_of_the_cell's_95_O": {"mean_change_from_the_perfect_film_of_the_11_within_4_Å_eV": 0.08, "greatest_eV": {"here": 0.94, "at_the_same_sites_in_the_perfect_film": 0.93}, "number_over_+0.8_eV": {"here": 4, "at_the_same_sites_in_the_perfect_film": 3}}, "rough_addition_to_the_shifts_beside_the_defect_if_it_were_alone,_with_no_background_or_free_carriers,_as_a_point_charge_in_the_film's_calculated_static_permittivity_eV": 0.5, "mean_seconds_for_one_hole_on_16_vCPUs,_with_the_last_two_starting_from_r²SCAN's_orbitals": {"the start in PBEsol": 318, "r²SCAN": 362, "LAK": 390, "HSE06": 3005}, "run_times": ["r²SCAN ground state, with core levels and field gradients, in VASP, 2 runs (167 to 168 atoms): 451 to 509 s each on 16 vCPUs (Intel Xeon).", "single points with a core hole in r²SCAN, then LAK, then HSE06, in VASP, 2 runs (167 atoms): 3,815 to 4,339 s each on 16 vCPUs (AMD EPYC, Intel Xeon).", "LAK ground state, with core levels and field gradients, in VASP (167 atoms): 628 s on 16 vCPUs (AMD EPYC).", "HSE06 ground state, with core levels and field gradients, in VASP (167 atoms): 3,374 s on 16 vCPUs (AMD EPYC)."]}